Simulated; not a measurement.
{"formula": "Ba4AsPBr2", "space_group": "P2/m", "property": "relaxed structure and formation energy", "method": {"name": "r²SCAN+rVV10", "program": "dft"}, "notes": ["A learned potential took the relaxation's first steps, and DFT finished it. No distortion of lower symmetry was looked for, except any that an order of spins or orbitals brings, so the crystal may be unstable against one.", "The hull is built from a list of measured and predicted phases of these elements, in the same method. Most of those were relaxed by a learned potential and then loosely by DFT, which in a few left the potential's cell as it was.", "A label such as Ba1 counts that element's sites, in the structure's order.", "Our list of phases has no other structure of this formula, so none was compared.", "The gap in r²SCAN+rVV10 is typically 20 to 30% too narrow, by our tests."], "structure": {"cell": {"a": 8.172, "b": 4.717, "c": 8.235, "beta": 109.32}, "sites": [["Ba", "2m", 0.2642, 0, 0.783], ["Ba", "2n", 0.2429, 0.5, 0.2185], ["As", "1a", 0, 0, 0], ["P", "1e", 0.5, 0.5, 0], ["Br", "1f", 0, 0.5, 0.5], ["Br", "1g", 0.5, 0, 0.5]], "relaxed_in": "r²SCAN+rVV10", "before_relaxation": {"source": "a calculated one from the Alexandria database", "space_group": "P2/m", "cell": {"a": 8.247, "b": 4.747, "c": 8.458, "beta": 108.9}, "sites": [["Ba", "2m", 0.2665, 0, 0.7869], ["Ba", "2n", 0.2432, 0.5, 0.2156], ["As", "1a", 0, 0, 0], ["P", "1e", 0.5, 0.5, 0], ["Br", "1f", 0, 0.5, 0.5], ["Br", "1g", 0.5, 0, 0.5]]}}, "values": {"formation_energy_eV_per_atom": -1.871, "energy_above_hull_meV_per_atom": 1, "cohesive_energy_eV_per_atom": 4.18, "band_gap_eV": 1.33, "gap_is_direct": true, "least_direct_gap_eV": 1.33, "density_g_per_cm3": 4.52, "volume_Å3_per_atom": 37.45, "magnetic_order": "none", "dimensions_of_bonding": 3, "is_polar": false, "nearest_neighbours_Å": {"Ba–P": 3.19, "Ba–As": 3.22, "Ba–Br": 3.48}, "neighbours": {"Ba1": "2 P at 3.19 Å, 1 As at 3.23 Å and 3 Br (1 at 3.48 and 2 at 3.51 Å) [BaP₂AsBr₃ octahedron, angles 84 to 95°]", "Ba2": "1 P at 3.19 Å, 2 As at 3.22 Å and 3 Br (2 at 3.48 and 1 at 3.51 Å) [BaPAs₂Br₃ octahedron, angles 85 to 95°]", "As": "6 Ba (4 at 3.22 and 2 at 3.23 Å)", "P": "6 Ba at 3.19 Å", "Br1": "6 Ba at 3.51 Å", "Br2": "6 Ba at 3.48 Å"}, "lowest_mixture_of_other_formulas": [{"formula": "Ba2AsBr", "space_group": "R-3m", "share_of_atoms": 0.5, "formation_energy_eV_per_atom": -1.892, "structure_is_from": "OQMD"}, {"formula": "Ba2PBr", "space_group": "R-3m", "share_of_atoms": 0.5, "formation_energy_eV_per_atom": -1.852, "structure_is_by_analogy": true}], "energy_above_that_mixture_meV_per_atom": 1}, "notes_on_the_results": {"notes": ["Through its 1 As, 2 P and 3 Br, Ba1 shares edges with 12 Ba, and corners with 6 Ba (Ba–P/As/Br–Ba 180°). Through its 2 As, 1 P and 3 Br, Ba2 shares edges with 12 Ba, and corners with 6 Ba (Ba–P/As/Br–Ba 180°).", "The formation energy is relative to bcc Ba, grey As, black P (measured enthalpies usually start from red P or else from white P, which lies higher) and solid Br₂.", "No moments survive from a start with parallel spins.", "The band gap is direct, at Γ."], "on_the_method": {"known_error": "On compounds with a large volume per atom in our tests, it missed measured formation enthalpies by 0.06 eV per atom and volumes by 1.7% on average. Its competing phases and elements may have used any of our builds. Put on one zero, their energies agreed within 0.13 meV per atom in nine of ten, but about one magnetic run in fifty ended in another state."}}, "run_times": {"relaxation_and_ground_state": ["The learned potential PET-MAD, first guess at the structure, which DFT may not use (8 atoms): 9 s on 4 vCPUs (AMD EPYC).", "r²SCAN+rVV10 single point (8 atoms, 32 k-points, spin-polarised): 14 s on 4 vCPUs (Intel Xeon).", "r²SCAN+rVV10 relaxation (8 atoms, 32 k-points, 6 steps): 19 s on 4 vCPUs (Intel Xeon).", "r²SCAN+rVV10 relaxation (8 atoms, 120 k-points, 4 steps): 13 s on 16 vCPUs (Intel Xeon).", "r²SCAN+rVV10 single point with band energies (8 atoms, 32 k-points, bands at 88 k-points): 6 s on 16 vCPUs (Intel Xeon).", "r²SCAN+rVV10 single point with band energies (8 atoms, 32 k-points, bands at 20 k-points): 16 s on 4 vCPUs (Intel Xeon).", "Together these used 8.9 vCPU-minutes."]}}